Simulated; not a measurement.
{"series": "On MgCl₂(10-14), one Mg atom takes one NH₂ after another", "what_changes": "their number", "about": "These values are gathered from the members' own records, and the series may have further members that aren't given here. A pair of members is compared in the methods that have both. The methods disagree on it if two put it in opposite orders, each by more than any stated margin, and it's otherwise too close to tell if one is within that margin. Signs are counted likewise. A percentage is null where the mean size is within the margin. Agreement between methods doesn't show that they're right.", "quantities": [{"quantity": "the energy to take up the last ligand from its acid, in eV", "methods_and_checks": ["A model of a step in thermal atomic layer etching. Materials and reagents are varied systematically, so this pair needn't be a known or workable etch. Each value is the energy of its equation's right side less the left, so a large positive one is a very unfavourable step. What isn't in square brackets is a gas. Each gas is the one written molecule, though some would condense or form dimers, as those of Al and Ga do strongly. Plane-wave PAW DFT, with no zero-point terms. Learned potentials proposed the structures, r²SCAN+rVV10 converged them, and any other method is a single point on those. RPBE has no dispersion term, so can put a state that dispersion binds, as it does a large adsorbed molecule, far too high. This sort missed our check against the temperatures at which chlorosilanes and TiCl₄ begin to etch fluoride powders, which tests only an order. Over 17 cases, the energy of an atom's whole removal from one flat face in r²SCAN+rVV10 put 28 of 38 like pairs (74%) in the measured order, where the mark was 75% and chance gives 50%. Those cases rest on seven slabs, and no other ligand or sort of surface was tested. With two or more ligands on the atom, one search alone can miss a far lower form. "], "members": [{"member": "1", "note": "[surface] + NH₃ → [Mg with 1 NH₂] + HCl.", "r²SCAN+rVV10": 1.0, "HSE06-D3(BJ)": 1.01, "rev-vdW-DF2": 0.91, "RPBE": 0.91, "ωB97M-V": 0.97}, {"member": "2", "note": "[Mg with 1 NH₂] + NH₃ → [Mg with 2 NH₂] + HCl.", "r²SCAN+rVV10": 1.09, "HSE06-D3(BJ)": 1.1, "rev-vdW-DF2": 0.99, "RPBE": 0.99, "ωB97M-V": 1.05}], "agreement": {"margin": 0.03, "all methods but RPBE": {"on_each_member's_sign": {"agree": 2, "disagree": 0}, "on_each_pair's_order": {"agree": 1, "disagree": 0}}, "all methods": {"on_each_member's_sign": {"agree": 2, "disagree": 0}, "on_each_pair's_order": {"agree": 1, "disagree": 0}}, "HSE06-D3(BJ) against r²SCAN+rVV10": {"on_each_member's_sign": {"agree": 2, "disagree": 0}, "on_each_pair's_order": {"agree": 1, "disagree": 0}, "mean_difference": 0.01, "mean_absolute_difference_as_percent_of_the_mean_size": 1.0, "mean_absolute_difference_in_changes_between_members_as_percent_of_their_mean_size": 0.0}, "rev-vdW-DF2 against r²SCAN+rVV10": {"on_each_member's_sign": {"agree": 2, "disagree": 0}, "on_each_pair's_order": {"agree": 1, "disagree": 0}, "mean_difference": -0.095, "mean_absolute_difference_as_percent_of_the_mean_size": 9.1, "mean_absolute_difference_in_changes_between_members_as_percent_of_their_mean_size": 11.1}, "ωB97M-V against r²SCAN+rVV10": {"on_each_member's_sign": {"agree": 2, "disagree": 0}, "on_each_pair's_order": {"agree": 1, "disagree": 0}, "mean_difference": -0.035, "mean_absolute_difference_as_percent_of_the_mean_size": 3.3, "mean_absolute_difference_in_changes_between_members_as_percent_of_their_mean_size": 11.1}, "RPBE against r²SCAN+rVV10": {"on_each_member's_sign": {"agree": 2, "disagree": 0}, "on_each_pair's_order": {"agree": 1, "disagree": 0}, "mean_difference": -0.095, "mean_absolute_difference_as_percent_of_the_mean_size": 9.1, "mean_absolute_difference_in_changes_between_members_as_percent_of_their_mean_size": 11.1}}}, {"quantity": "the energy for the atom to leave with its ligands, in eV", "methods_and_checks": ["A model of a step in thermal atomic layer etching. Materials and reagents are varied systematically, so this pair needn't be a known or workable etch. Each value is the energy of its equation's right side less the left, so a large positive one is a very unfavourable step. What isn't in square brackets is a gas. Each gas is the one written molecule, though some would condense or form dimers, as those of Al and Ga do strongly. Plane-wave PAW DFT, with no zero-point terms. Learned potentials proposed the structures, r²SCAN+rVV10 converged them, and any other method is a single point on those. RPBE has no dispersion term, so can put a state that dispersion binds, as it does a large adsorbed molecule, far too high. This sort missed our check against the temperatures at which chlorosilanes and TiCl₄ begin to etch fluoride powders, which tests only an order. Over 17 cases, the energy of an atom's whole removal from one flat face in r²SCAN+rVV10 put 28 of 38 like pairs (74%) in the measured order, where the mark was 75% and chance gives 50%. Those cases rest on seven slabs, and no other ligand or sort of surface was tested. With two or more ligands on the atom, one search alone can miss a far lower form. "], "members": [{"member": "1", "note": "[Mg with 1 NH₂] → [vacancy] + MgCl(NH₂).", "r²SCAN+rVV10": 3.89, "HSE06-D3(BJ)": 3.97, "rev-vdW-DF2": 3.57, "RPBE": 2.52, "ωB97M-V": 3.89}, {"member": "2", "note": "[Mg with 2 NH₂] → [vacancy] + Mg(NH₂)₂.", "r²SCAN+rVV10": 4.39, "HSE06-D3(BJ)": 4.45, "rev-vdW-DF2": 4.06, "RPBE": 3.05, "ωB97M-V": 4.37}], "agreement": {"margin": 0.03, "all methods but RPBE": {"on_each_member's_sign": {"agree": 2, "disagree": 0}, "on_each_pair's_order": {"agree": 1, "disagree": 0}}, "all methods": {"on_each_member's_sign": {"agree": 2, "disagree": 0}, "on_each_pair's_order": {"agree": 1, "disagree": 0}}, "HSE06-D3(BJ) against r²SCAN+rVV10": {"on_each_member's_sign": {"agree": 2, "disagree": 0}, "on_each_pair's_order": {"agree": 1, "disagree": 0}, "mean_difference": 0.07, "mean_absolute_difference_as_percent_of_the_mean_size": 1.7, "mean_absolute_difference_in_changes_between_members_as_percent_of_their_mean_size": 4.0}, "rev-vdW-DF2 against r²SCAN+rVV10": {"on_each_member's_sign": {"agree": 2, "disagree": 0}, "on_each_pair's_order": {"agree": 1, "disagree": 0}, "mean_difference": -0.325, "mean_absolute_difference_as_percent_of_the_mean_size": 7.9, "mean_absolute_difference_in_changes_between_members_as_percent_of_their_mean_size": 2.0}, "ωB97M-V against r²SCAN+rVV10": {"on_each_member's_sign": {"agree": 2, "disagree": 0}, "on_each_pair's_order": {"agree": 1, "disagree": 0}, "mean_difference": -0.01, "mean_absolute_difference_as_percent_of_the_mean_size": 0.2, "mean_absolute_difference_in_changes_between_members_as_percent_of_their_mean_size": 4.0}, "RPBE against r²SCAN+rVV10": {"on_each_member's_sign": {"agree": 2, "disagree": 0}, "on_each_pair's_order": {"agree": 1, "disagree": 0}, "mean_difference": -1.35, "mean_absolute_difference_as_percent_of_the_mean_size": 32.7, "mean_absolute_difference_in_changes_between_members_as_percent_of_their_mean_size": 6.0}}}, {"quantity": "the energy of the whole removal from this site, in eV", "methods_and_checks": ["A model of a step in thermal atomic layer etching. Materials and reagents are varied systematically, so this pair needn't be a known or workable etch. Each value is the energy of its equation's right side less the left, so a large positive one is a very unfavourable step. What isn't in square brackets is a gas. Each gas is the one written molecule, though some would condense or form dimers, as those of Al and Ga do strongly. Plane-wave PAW DFT, with no zero-point terms. Learned potentials proposed the structures, r²SCAN+rVV10 converged them, and any other method is a single point on those. RPBE has no dispersion term, so can put a state that dispersion binds, as it does a large adsorbed molecule, far too high. This sort missed our check against the temperatures at which chlorosilanes and TiCl₄ begin to etch fluoride powders, which tests only an order. Over 17 cases, the energy of an atom's whole removal from one flat face in r²SCAN+rVV10 put 28 of 38 like pairs (74%) in the measured order, where the mark was 75% and chance gives 50%. Those cases rest on seven slabs, and no other ligand or sort of surface was tested. With two or more ligands on the atom, one search alone can miss a far lower form. "], "members": [{"member": "1", "note": "[surface] + NH₃ → [vacancy] + MgCl(NH₂) + HCl.", "r²SCAN+rVV10": 4.9, "HSE06-D3(BJ)": 4.99, "rev-vdW-DF2": 4.48, "RPBE": 3.44, "ωB97M-V": 4.86}, {"member": "2", "note": "[surface] + 2 NH₃ → [vacancy] + Mg(NH₂)₂ + 2 HCl.", "r²SCAN+rVV10": 6.48, "HSE06-D3(BJ)": 6.56, "rev-vdW-DF2": 5.96, "RPBE": 4.96, "ωB97M-V": 6.39}], "agreement": {"margin": 0.03, "all methods but RPBE": {"on_each_member's_sign": {"agree": 2, "disagree": 0}, "on_each_pair's_order": {"agree": 1, "disagree": 0}}, "all methods": {"on_each_member's_sign": {"agree": 2, "disagree": 0}, "on_each_pair's_order": {"agree": 1, "disagree": 0}}, "HSE06-D3(BJ) against r²SCAN+rVV10": {"on_each_member's_sign": {"agree": 2, "disagree": 0}, "on_each_pair's_order": {"agree": 1, "disagree": 0}, "mean_difference": 0.085, "mean_absolute_difference_as_percent_of_the_mean_size": 1.5, "mean_absolute_difference_in_changes_between_members_as_percent_of_their_mean_size": 0.6}, "rev-vdW-DF2 against r²SCAN+rVV10": {"on_each_member's_sign": {"agree": 2, "disagree": 0}, "on_each_pair's_order": {"agree": 1, "disagree": 0}, "mean_difference": -0.47, "mean_absolute_difference_as_percent_of_the_mean_size": 8.3, "mean_absolute_difference_in_changes_between_members_as_percent_of_their_mean_size": 6.3}, "ωB97M-V against r²SCAN+rVV10": {"on_each_member's_sign": {"agree": 2, "disagree": 0}, "on_each_pair's_order": {"agree": 1, "disagree": 0}, "mean_difference": -0.065, "mean_absolute_difference_as_percent_of_the_mean_size": 1.1, "mean_absolute_difference_in_changes_between_members_as_percent_of_their_mean_size": 3.2}, "RPBE against r²SCAN+rVV10": {"on_each_member's_sign": {"agree": 2, "disagree": 0}, "on_each_pair's_order": {"agree": 1, "disagree": 0}, "mean_difference": -1.49, "mean_absolute_difference_as_percent_of_the_mean_size": 26.2, "mean_absolute_difference_in_changes_between_members_as_percent_of_their_mean_size": 3.8}}}, {"quantity": "the energy of the whole removal from the bulk crystal, in eV", "methods_and_checks": ["A model of a step in thermal atomic layer etching. Materials and reagents are varied systematically, so this pair needn't be a known or workable etch. Each value is the energy of its equation's right side less the left, so a large positive one is a very unfavourable step. What isn't in square brackets is a gas. Each gas is the one written molecule, though some would condense or form dimers, as those of Al and Ga do strongly. Plane-wave PAW DFT, with no zero-point terms. Learned potentials proposed the structures, r²SCAN+rVV10 converged them, and any other method is a single point on those. RPBE has no dispersion term, so can put a state that dispersion binds, as it does a large adsorbed molecule, far too high. This sort missed our check against the temperatures at which chlorosilanes and TiCl₄ begin to etch fluoride powders, which tests only an order. Over 17 cases, the energy of an atom's whole removal from one flat face in r²SCAN+rVV10 put 28 of 38 like pairs (74%) in the measured order, where the mark was 75% and chance gives 50%. Those cases rest on seven slabs, and no other ligand or sort of surface was tested. With two or more ligands on the atom, one search alone can miss a far lower form. "], "members": [{"member": "1", "note": "[Mg's share of the crystal] + NH₃ → MgCl(NH₂) + HCl.", "r²SCAN+rVV10": 4.22, "HSE06-D3(BJ)": 4.29, "rev-vdW-DF2": 3.83, "RPBE": 2.98, "ωB97M-V": 4.17}, {"member": "2", "note": "[Mg's share of the crystal] + 2 NH₃ → Mg(NH₂)₂ + 2 HCl.", "r²SCAN+rVV10": 5.8, "HSE06-D3(BJ)": 5.87, "rev-vdW-DF2": 5.3, "RPBE": 4.5, "ωB97M-V": 5.7}], "agreement": {"margin": 0.03, "all methods but RPBE": {"on_each_member's_sign": {"agree": 2, "disagree": 0}, "on_each_pair's_order": {"agree": 1, "disagree": 0}}, "all methods": {"on_each_member's_sign": {"agree": 2, "disagree": 0}, "on_each_pair's_order": {"agree": 1, "disagree": 0}}, "HSE06-D3(BJ) against r²SCAN+rVV10": {"on_each_member's_sign": {"agree": 2, "disagree": 0}, "on_each_pair's_order": {"agree": 1, "disagree": 0}, "mean_difference": 0.07, "mean_absolute_difference_as_percent_of_the_mean_size": 1.4, "mean_absolute_difference_in_changes_between_members_as_percent_of_their_mean_size": 0.0}, "rev-vdW-DF2 against r²SCAN+rVV10": {"on_each_member's_sign": {"agree": 2, "disagree": 0}, "on_each_pair's_order": {"agree": 1, "disagree": 0}, "mean_difference": -0.445, "mean_absolute_difference_as_percent_of_the_mean_size": 8.9, "mean_absolute_difference_in_changes_between_members_as_percent_of_their_mean_size": 7.0}, "ωB97M-V against r²SCAN+rVV10": {"on_each_member's_sign": {"agree": 2, "disagree": 0}, "on_each_pair's_order": {"agree": 1, "disagree": 0}, "mean_difference": -0.075, "mean_absolute_difference_as_percent_of_the_mean_size": 1.5, "mean_absolute_difference_in_changes_between_members_as_percent_of_their_mean_size": 3.2}, "RPBE against r²SCAN+rVV10": {"on_each_member's_sign": {"agree": 2, "disagree": 0}, "on_each_pair's_order": {"agree": 1, "disagree": 0}, "mean_difference": -1.27, "mean_absolute_difference_as_percent_of_the_mean_size": 25.3, "mean_absolute_difference_in_changes_between_members_as_percent_of_their_mean_size": 3.8}}}]}